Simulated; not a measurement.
{"formula": "Y4MgTe5", "space_group": "I4/m", "property": "Bader charges", "method": {"name": "r²SCAN+rVV10, with Bader's analysis of the density", "program": "our DFT code", "known_error": "In our tests on over 100 crystals, our DFT code's and VASP's mean charges of an element differed by 0.01 e in the median, and by about 0.3 e at most, in perchlorates, where our DFT code's match a calculation with all the electrons."}, "notes": ["Sites are numbered by element in the order of the structure's list, and are given only where an element's atoms differ by 0.05 e or more.", "A Bader charge is not an oxidation state: in a salt it's usually smaller, and in an alloy it also counts how the atoms share the space.", "Our own script averages the atoms' charges, and gives any maximum of the density on a bond between two like atoms of a non-metal or metalloid to those atoms.", "Electrons between the atoms, as in an electride, count as an atom's unless the density has a maximum there.", "The values leave out spin–orbit coupling."], "values": {"mean_charges_e": {"Y": 1.63, "Mg": 1.6, "Te": -1.63}, "charges_of_unlike_sites_e": {"Te1": -1.56, "Te2": -1.64}, "mean_basin_volumes_Å3": {"Y": 17.4, "Mg": 7.0, "Te": 41.5}}, "structure": {"cell": {"a": 9.658, "c": 6.097}, "sites": [["Y", "8h", 0.1915, 0.407, 0], ["Mg", "2a", 0, 0, 0], ["Te", "2b", 0, 0, 0.5], ["Te", "8h", 0.0994, 0.7158, 0]], "relaxed_in": "r²SCAN+rVV10", "starting_structure": "a calculated one from the Alexandria database"}, "ground_state": {"method": "r²SCAN+rVV10", "program": "our DFT code", "energy_above_hull_meV_per_atom": 90, "magnetic_order": "none"}, "run_times": {"this_property": ["Our DFT code, r²SCAN+rVV10 single point with Bader charges (10 atoms, 320 k-points): 16 s on 16 vCPUs (AMD EPYC)."]}}